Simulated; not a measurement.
{"material": "amorphous Si₉₅Li₅ oxide", "nominal_atomic_percent": {"Li": 1.71, "O": 65.81, "Si": 32.48}, "how_its_cells_were_made": "The learned potential PET-MAD-S 1.6 cooled 6 melts of about 100 atoms (starting temperature 4400 to 4500 K) at 97 to 120 K/ps, with its pressure corrected to DFT's, to 45% of their starting temperature, and then to 300 K in a few ps. VASP, in r²SCAN+rVV10 without spin, then relaxed each glass's atoms and volume at 0 K. Springs kept the hot anions from pairing. So fast a quench leaves more disorder than a real glass has, and the composition may really crystallise or unmix.", "cell": "Number 5 of 6. One cell's values scatter about the glass's.", "atoms_in_the_cell": {"O": 66, "Si": 33}, "structure": {"method": "A learned potential's quench, last relaxed in r²SCAN+rVV10 by our DFT code.", "cubic_cell_side_angstrom": 11.302, "positions_angstrom": {"O": [[0.12, 1.2, 4.47], [2.12, 9.7, 6.76], [5.79, 8.64, 8.43], [2.14, 7.39, 2.31], [4.17, 3.1, 5.13], [10.98, 7.08, 3.03], [7.05, 8.8, 6.12], [10.74, 3.34, 5.99], [8.48, 2.65, 0.99], [4.61, 6.4, 1.57], [1.08, 4.96, 2.09], [8.41, 10.25, 4.41], [9.52, 6.17, 9.99], [6.81, 6.77, 11.11], [1.13, 5.08, 7.15], [6.56, 10.91, 9.42], [1.67, 2.58, 3.01], [2.45, 7.2, 6.2], [1.99, 6.92, 8.86], [6.85, 3.7, 5.08], [10.84, 5.78, 5.19], [10.42, 2.98, 2.73], [6.48, 0.93, 1.45], [6.75, 7.83, 2.21], [9.09, 1.34, 5.3], [7.26, 9.34, 0.13], [8.25, 4.42, 2.98], [10.47, 7.84, 8.23], [8.94, 0.59, 2.53], [10.97, 1.16, 7.26], [8.01, 7.21, 7.98], [2.59, 5.87, 11.28], [11.28, 10.29, 8.62], [2.46, 9.18, 4.22], [3.44, 9.58, 1.67], [9.76, 4.9, 0.93], [8.89, 9.66, 9.38], [4.34, 10.72, 7.85], [1.55, 2.71, 0.42], [6.94, 1.13, 3.96], [5.93, 3.19, 2.68], [3.67, 5.38, 7.67], [9.83, 5.31, 7.56], [3.08, 0.57, 5.75], [5.0, 4.78, 10.99], [0.14, 6.83, 0.51], [4.37, 7.19, 10.09], [2.26, 8.58, 10.86], [6.04, 5.71, 3.64], [2.21, 11.28, 0.07], [4.35, 10.01, 10.41], [4.5, 7.94, 3.54], [0.27, 0.85, 1.62], [9.0, 7.49, 0.91], [0.3, 8.35, 5.33], [5.77, 6.6, 6.64], [0.28, 1.15, 10.06], [6.13, 5.64, 8.91], [5.55, 1.42, 6.04], [9.15, 7.8, 4.9], [9.42, 9.76, 6.78], [5.66, 3.84, 7.3], [2.04, 0.59, 8.2], [4.48, 1.05, 3.46], [8.49, 0.29, 11.15], [3.44, 4.0, 1.67]], "Si": [[9.25, 3.74, 1.9], [10.58, 1.75, 5.79], [0.46, 0.53, 8.55], [8.53, 9.14, 5.56], [4.21, 1.45, 5.04], [2.75, 7.15, 10.26], [2.93, 11.04, 7.15], [9.43, 6.6, 8.44], [0.23, 1.81, 2.96], [7.81, 10.38, 10.32], [8.4, 0.51, 4.08], [2.29, 6.17, 7.45], [5.64, 3.05, 5.93], [3.07, 9.89, 0.1], [5.27, 5.37, 7.58], [5.23, 10.06, 9.03], [5.51, 6.96, 2.78], [10.96, 4.85, 6.49], [10.64, 7.26, 4.6], [8.11, 1.09, 1.19], [3.12, 8.54, 2.9], [5.89, 1.57, 2.82], [1.86, 8.6, 5.62], [10.01, 9.39, 8.24], [7.46, 7.88, 0.77], [1.08, 1.15, 0.2], [6.64, 7.8, 7.32], [9.92, 6.35, 0.23], [6.76, 4.27, 3.57], [5.59, 6.13, 10.31], [0.8, 6.55, 1.98], [3.88, 5.22, 0.76], [1.89, 3.59, 1.78]]}}, "density": {"method": "The volume that VASP's r²SCAN+rVV10 gave after the learned potential's quench.", "known_error": "It was 4% from the measured density (root mean square) in 45 oxide glasses and dense films.", "g_per_cm3": 2.28}, "thermal_conductivity": {"method": "Calculated by the harmonic theory of Allen and Feldman, in r²SCAN+rVV10 without spin, by our plane-wave PAW DFT code. That relaxed the cell's atoms again at its volume, to 0.003 eV/Å, and found its force constants by perturbation theory, at 500 eV and Γ. They were interpolated to 4×4×4 wavevectors, with the long-ranged forces of the Born charges. A mode's diffusivity sums its couplings to the others by the heat flux, and we gave that sum's delta function a Gaussian's standard deviation of 1.5 meV, which is four spacings of the lower half of the modes. The modes have Bose–Einstein statistics, and the structure is frozen at every temperature. Anharmonicity, the long free paths of sound waves, any electrons' heat and a film's interfaces are left out.", "known_error": "It usually reads low, and it failed its check on films. For about 55 bulk oxide glasses at room temperature, it gave a median 0.8 of the measured value, and 0.65 to 1.1 for eight in ten. About a quarter of those were measured as diffusivities, which we multiplied by our own heat capacities. For 19 oxide and nitride films the median was 0.8 too, but that range was 0.5 to 1.6, and it predicted the changes between one laboratory's films no better than assuming none. In–Zn and In–Ga–Zn oxides read 0.45 to 0.75, and no oxide of Hf or Zr could be checked. Other temperatures are nearly unchecked, and the cold values can be much lower still, as Si₃N₄'s was at 100 K.", "at_300_k_w_per_m_k": 0.95, "along_x_y_and_z_at_300_k_w_per_m_k": [0.926, 0.93, 0.992], "by_temperature_w_per_m_k": {"100 K": 0.454, "150 K": 0.645, "200 K": 0.779, "250 K": 0.877, "300 K": 0.95, "400 K": 1.05, "500 K": 1.11, "600 K": 1.15}}, "dielectric_response": {"method": "Perturbation theory in r²SCAN+rVV10 by our DFT code, on a shifted 2×2×2 mesh, with the ions' part from the harmonic modes at Γ. One soft mode can dominate that part in a cell.", "known_error": "These weren't themselves checked against measurements. In 356 oxide cells both constants were a median 2% above those of a method in VASP, whose static constant erred by about 25% against measured oxides. That one was 1.6 to 1.8 times too high for five of nine films with much La or Zr, and only 0.4 to 0.6 of the four highest measured constants, those of Nb₂O₅, SrTa₂O₆, LaLuO₃ and a bismuth borate.", "electronic_dielectric_constant": 2.17, "static_dielectric_constant": 3.84, "mean_born_charges_e": {"O": -1.6, "Si": 3.2}}, "run_times": ["r²SCAN+rVV10 relaxation, perturbation theory with a field and Allen–Feldman sums in our DFT code (99 atoms): 391 s on 16 vCPUs (AMD EPYC)."]}